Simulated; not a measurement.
{"formula": "PrMn7O12", "space_group": "R-3", "property": "Bader charges", "method": {"name": "r²SCAN+U (U = 1.7 eV on Mn), with Bader's analysis of the density", "program": "our DFT code", "known_error": "In our tests on ten compounds of lanthanides with 4f in the core, our DFT code's charge on the lanthanide was 0.03 to 0.08 e higher than VASP's, and no other element's differed by more."}, "notes": ["Sites are numbered by element in the order of the structure's list, and are given only where an element's atoms differ by 0.05 e or more.", "A Bader charge is not an oxidation state: in a salt it's usually smaller, and in an alloy it also counts how the atoms share the space.", "Our own script averages the atoms' charges, and gives any maximum of the density on a bond between two like atoms of a non-metal or metalloid to those atoms.", "Electrons between the atoms, as in an electride, count as an atom's unless the density has a maximum there.", "The remaining notes are on the crystal's structure and ground state.", "Pr is calculated as trivalent, with its 4f electrons held in the core, so their moment and levels are left out. Its PAW file is pslibrary's, regenerated with an added f projector that was set by agreement with VASP.", "r²SCAN+U can choose the wrong magnetic order, or give one to a crystal that really has none."], "caution": "The crystal's structure or ground state is in some doubt; see the notes after the results.", "structure": {"cell": {"a": 10.593, "c": 6.457}, "sites": [["Pr", "3a", 0, 0, 0], ["Mn", "3b", 0, 0, 0.5], ["Mn", "9d", 0.5, 0, 0.5], ["Mn", "9e", 0.5, 0, 0], ["O", "18f", 0.0105, 0.1558, 0.6751], ["O", "18f", 0.0468, 0.2661, 0.0854]], "relaxed_in": "r²SCAN+U (U = 1.7 eV on Mn)", "starting_structure": "a calculated one from the Materials Project"}, "values": {"mean_charges_e": {"Pr": 2.24, "Mn": 1.81, "O": -1.24}, "charges_of_unlike_sites_e": {"Mn1": 1.9, "Mn2": 1.8, "Mn3": 1.79}, "mean_basin_volumes_Å3": {"Pr": 15.4, "Mn": 8.2, "O": 11.4}}, "ground_state": {"method": "r²SCAN+U", "program": "our DFT code", "energy_above_hull_meV_per_atom": 12, "magnetic_order_without_4f_moments": "ferromagnetic", "kind_of_order_is_decided_in_this_method": false}, "notes_on_the_results": {"notes": ["The remaining notes are on the crystal's structure and ground state.", "The Mn ions lie on a symmetry axis and, by a rough count from the net moment, may have their d level partly filled, and no run started from a Jahn–Teller distortion that alternates from ion to ion. So r²SCAN+U could have missed a gap that needs such a distortion, or an order of the orbitals or charges.", "The crystal comes out as a metal with its U, which suits insulators: a U favours moments, and an order of charges or orbitals that would open a gap can be missed."]}, "run_times": {"this_property": ["Our DFT code, r²SCAN+U single point with Bader charges (20 atoms, 8×8×8 k-mesh, spin-polarised): 58 s on 16 vCPUs (AMD EPYC)."]}}